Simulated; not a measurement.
{"formula": "HgAlTeI", "space_group": "P3m1", "property": "effective masses", "method": {"name": "r²SCAN+rVV10 without spin–orbit coupling or phonons, as the bare bands' conductivity masses, averaged over each edge's carriers at 300 K", "program": "The DFT code and BoltzTraP2 26.3.1", "known_error": "In our tests against HSE06 with spin–orbit coupling, r²SCAN's mean masses were 8% off for the electrons of 12 semiconductors and 13% off for the holes of nine, which were mostly too light."}, "notes": ["A carrier's mass is the harmonic mean over directions.", "The distance to the next band is the least at one k-point, among the states within 0.1 eV of the edge.", "Spin–orbit coupling on its heavy atoms can change the masses markedly.", "Spin–orbit coupling splits a degenerate valence top, and can make the holes' density-of-states mass lighter.", "Values are capped at 50 mₑ. A heavier mass is only rough, and the interpolation's noise can make it far too light.", "The remaining notes are on the crystal's structure and ground state.", "The gap in r²SCAN+rVV10 is typically 20 to 30% too narrow, by our tests.", "With spin–orbit coupling a gap in r²SCAN+rVV10 is usually too narrow, so it needn't be nearer the real one than the gap without."], "caution": "Some of these results are doubtful; see the notes after them.", "values": {"electron_mass_mₑ": 0.32, "electron_masses_by_direction_mₑ": {"in the ab plane": 0.27, "along c": 0.53}, "electron_density_of_states_mass_mₑ": 1.1, "effective_density_of_conduction_states_at_300_K_per_cm3": 3e+19, "conduction_bottom_at": "M", "distance_to_the_next_conduction_band_eV": 0.18, "hole_mass_mₑ": 1.9, "hole_masses_by_direction_mₑ": {"in the ab plane": 1.3, "along c": "over 50"}, "hole_density_of_states_mass_mₑ": 4.4, "effective_density_of_valence_states_at_300_K_per_cm3": 2.3e+20, "valence_top_at": "A", "distance_to_the_next_valence_band_eV": 0.0}, "structure": {"cell": {"a": 4.113, "c": 9.678}, "sites": [["Hg", "1a", 0, 0, 0], ["Al", "1b", "1/3", "2/3", 0.4424], ["Te", "1c", "2/3", "1/3", 0.3167], ["I", "1b", "1/3", "2/3", 0.6981]], "relaxed_in": "r²SCAN+rVV10", "starting_structure": "a calculated one from the Alexandria database"}, "ground_state": {"method": "r²SCAN+rVV10", "program": "dft", "energy_above_hull_meV_per_atom": 82, "magnetic_order": "none"}, "notes_on_the_results": {"notes": ["Holes, whose edge lies at A: 1.26 mₑ in the ab plane and 99 along c, with a harmonic mean of 1.88. Their density-of-states mass, with all bands and valleys, is 4.42 mₑ. Two bands meet at the edge, to within 5 meV.", "HSE06 puts the valence top at H, so the holes' masses may differ from these.", "The remaining notes are on the crystal's structure and ground state.", "The crystal's relaxation moved far from the starting structure.", "The crystal's relaxation began in space group Cm with 4 atoms in the primitive cell, and ended within 0.03 Å of the higher symmetry of space group P3m1."]}, "run_times": {"this_property": ["r²SCAN+rVV10 single point with band energies, 2 runs (4 atoms, 72 k-points): 9 s (bands at 1 k-point) and 23 s (bands at 105 k-points) on 4 vCPUs (Intel Xeon).", "r²SCAN+rVV10 single point with band energies, 4 runs (4 atoms, 72 k-points): from 6 s (bands at 320 k-points) to 9 s (bands at 265 k-points) on 16 vCPUs, summing to 29 s.", "BoltzTraP2, band interpolation and Boltzmann transport (4 atoms, 5 bands, 623 irreducible k-points): 7 s on 4 vCPUs (AMD EPYC).", "Together these used 10 vCPU-minutes."]}}